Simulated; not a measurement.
{"formula": "MgCdMnCl6", "space_group": "P4_2nm", "property": "relaxed structure and formation energy", "method": {"name": "r²SCAN+U (U = 1.7 eV on Mn)", "program": "dft", "known_error": "On oxides and halides with a U in our tests, it missed measured formation enthalpies by 0.03 eV per atom and volumes by 1% on average. Its competing phases and elements may have used any of our builds. Put on one zero, their energies agreed within 0.13 meV per atom in nine of ten, but about one magnetic run in fifty ended in another state."}, "notes": ["A learned potential took the relaxation's first steps, and DFT finished it. No distortion of lower symmetry was looked for, except any that an order of spins or orbitals brings, so the crystal may be unstable against one.", "The hull is built from a list of measured and predicted phases of these elements, in the same method. Most of those were relaxed by a learned potential and then loosely by DFT, which in a few left the potential's cell as it was.", "The energies of the metals with a U, and of O₂, F₂ and Cl₂, each have a shift that is fitted to measured formation enthalpies.", "A label such as Cl1 counts that element's sites, in the structure's order.", "The formation energy is relative to hcp Mg, hcp Cd, Mn's fitted energy and Cl₂'s fitted energy.", "Our list of phases has no other structure of this formula, so none was compared.", "Its gap is called direct or indirect in the zone of the magnetic cell, which is twice as large as the crystal's primitive cell and folds its bands.", "In our tests on five chlorides and bromides, the gap in r²SCAN with a U was up to 1.5 eV too narrow.", "r²SCAN+U can choose the wrong magnetic order, or give one to a crystal that really has none."], "values": {"formation_energy_eV_per_atom": -1.689, "energy_above_hull_meV_per_atom": 26, "band_gap_eV": 3.89, "gap_is_direct": false, "least_direct_gap_eV": 3.91, "density_g_per_cm3": 3.19, "volume_Å3_per_atom": 23.42, "magnetic_order": "antiferromagnetic", "kind_of_order_is_decided_in_this_method": true, "net_moment_μB_per_formula_unit": 0.0, "dimensions_of_bonding": 3, "is_polar": true, "nearest_neighbours_Å": {"Mg–Cl": 2.5, "Mn–Cl": 2.53, "Cd–Cl": 2.62}, "neighbours": {"Mg": "6 Cl (4 at 2.50 and 2 at 2.56 Å) [MgCl₆ octahedron, angles 82 to 96°]", "Cd": "6 Cl (4 at 2.62 and 2 at 2.66 Å) [CdCl₆ octahedron, angles 81 to 98°]", "Mn": "6 Cl (2 at 2.53, 2 at 2.54 and 2 at 2.59 Å) [MnCl₆ octahedron, angles 80 to 97°]", "Cl1": "1 Mg at 2.50 Å, 1 Mn at 2.53 Å and 1 Cd at 2.66 Å", "Cl2": "1 Mg at 2.50 Å, 1 Mn at 2.59 Å and 1 Cd at 2.62 Å", "Cl3": "1 Mn at 2.54 Å, 1 Mg at 2.56 Å and 1 Cd at 2.62 Å"}, "shortest_distances_of_other_pairs_Å": {"Mg–Cd": 3.81, "Cd–Mn": 3.81, "Mg–Mn": 3.82}, "lowest_mixture_of_other_formulas": [{"formula": "CdCl2", "space_group": "R-3m", "share_of_atoms": 0.333, "formation_energy_eV_per_atom": -1.362, "structure_is_from": "the Materials Project"}, {"formula": "MgCl2", "space_group": "R-3m", "share_of_atoms": 0.333, "formation_energy_eV_per_atom": -2.148, "structure_is_from": "the Materials Project"}, {"formula": "MnCl2", "space_group": "R-3m", "share_of_atoms": 0.333, "formation_energy_eV_per_atom": -1.637, "structure_is_from": "the Materials Project"}], "energy_above_that_mixture_meV_per_atom": 26}, "structure": {"cell": {"a": 6.07, "c": 11.439}, "sites": [["Mg", "2a", 0, 0, 0], ["Cd", "2a", 0, 0, 0.3331], ["Mn", "2a", 0, 0, 0.6662], ["Cl", "4c", 0.1904, 0.1904, 0.8351], ["Cl", "4c", 0.1987, 0.1987, 0.1598], ["Cl", "4c", 0.202, 0.202, 0.5045]], "relaxed_in": "r²SCAN+U (U = 1.7 eV on Mn)", "before_relaxation": {"source": "a calculated one from the Alexandria database", "space_group": "P4_2nm", "cell": {"a": 6.143, "c": 11.443}, "sites": [["Mg", "2a", 0, 0, 0], ["Cd", "2a", 0, 0, 0.3327], ["Mn", "2a", 0, 0, 0.6663], ["Cl", "4c", 0.1874, 0.1874, 0.8336], ["Cl", "4c", 0.1985, 0.1985, 0.1589], ["Cl", "4c", 0.1997, 0.1997, 0.5064]]}}, "notes_on_the_results": {"notes": ["Through its 6 Cl, Mg shares edges with 1 Cd and 1 Mn, and corners with 4 Cd and 4 Mn. Through its 6 Cl, Cd shares edges with 1 Mg and 1 Mn, and corners with 4 Mg and 4 Mn. Through its 6 Cl, Mn shares edges with 1 Mg and 1 Cd, and corners with 4 Mg and 4 Cd.", "Occupations of the d shells' natural orbitals, out of 1 for each spin, with U = 1.7 eV on Mn: Mn, majority 1.00 × 3, 0.99 × 2 and minority 0.09, 0.08, 0.02 × 3."]}, "run_times": {"relaxation_and_ground_state": ["The learned potential PET-OMat, first guess at the structure, which DFT may not use (18 atoms): 11 s on 4 vCPUs (Intel Xeon).", "r²SCAN+U single point, 7 runs (spin-polarised): from 26 s (18 atoms, 32 k-points, light settings) to 48 s (36 atoms, 16 k-points, light settings) on 4 vCPUs (Intel Xeon), summing to 4.2 min.", "r²SCAN+U single point, 7 runs (spin-polarised): from 16 s (36 atoms, 16 k-points, light settings) to 75 s (36 atoms, 64 k-points) on 16 vCPUs, summing to 4.0 min.", "r²SCAN+U relaxation (18 atoms, 32 k-points, spin-polarised, 5 steps): 23 s on 16 vCPUs (Intel Xeon).", "r²SCAN+U single point with band energies, 3 runs (36 atoms, 64 k-points, spin-polarised): from 1.9 min (bands at 31 k-points) to 3.2 min (bands at 63 k-points) on 16 vCPUs, summing to 7.5 min.", "Together these used 3.5 vCPU-hours."]}}